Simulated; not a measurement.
{"material": "ZrO2, as a (101) film at +1% biaxial strain", "series": ["ZrO2, in a cell of 32 formula units, as a film at +1% strain: the film's plane changes", "Fluorite oxides, in a cell of 32 formula units, as a (101) film at +1% strain: the host changes", "ZrO2, in a cell of 32 formula units, as a (101) film: the strain changes"], "method": "Plane-wave PAW DFT in our DFT code, with static nuclei, in a neutral periodic cell of 32 formula units, Zr32O64. Structures were searched with the learned potential PET-MAD, which also proposed the steps, and relaxed on r²SCAN+rVV10's forces at the k-point (¼, ¼, ¼). Values in r²SCAN, PBEsol and LDA are each relaxed again in that functional, on its own lattice, and HSE06's are single points on the r²SCAN+rVV10 structures. Energies, gaps and charges are taken on four k-points that include Γ, after a search for lower electronic states, which also tries spin in the main method, and in the others if the gap is narrow. A gap is between the last filled and the first empty level there, a defect's included. The smooth cutoff is centred at 570 eV, or 510 eV in HSE06. The film is a bulk cell with no surfaces, whose plane is held at this strain from the same composition's stress-free polar phase (positive is tensile). It can stretch and shear out of that plane. The polar phase's long axis is a, its polar and spacer layers alternate along b, and its polar axis is c. Space groups are those of the pure oxides. Each phase was tested for a plateau by relaxing its atoms further, towards 0.001 eV/Å, and then its cell if they moved, and any fall of over 0.5 meV per formula unit was kept. Coordinations are Hoppe's effective ones, with their weighted bond lengths. Each rival phase is clamped to the same plane, in the lowest of the orientations that fit it best. The polar phase has the film's named orientation, and is listed again in its own lowest one, which is the fair match for its rivals. Lattices are in the first one's axes. The other methods keep the main one's orientations, which needn't be their lowest, as the functionals differ in how far they favour a denser one. A phase that wasn't found may last in an orientation that fits less well. Two cells' levels are lined up by the mean electrostatic potential at their O atoms. There is no vibrational, surface or interface energy.", "known_errors": ["The checks against measurements give mean differences, for r²SCAN+rVV10 unless another method is named. Our marks were set beforehand. A value's is in brackets, and changes between compositions or stresses have to be within 50% of their size, with 80% going the right way.", "The polar phase's lattice constants, against measured ones of HfO2 with Ce, Y or Zr and of ZrO2: 0.6% off on 16 values (mark 1%). This met our marks.", "The HSE06 gap, against a film of Hf0.5Zr0.5O2: 6% too high on 1 value (mark 10%). This met our marks.", "The tetragonal phase's energy over the monoclinic's at 0 K, against the heats of that change in hot HfO2 and ZrO2: 28% too high on 2 values (mark 30%); the change is 98% off. This missed our marks.", "Whether the dopants with which one lab found a high remanent polarisation (Y, La, Sr, Ba, Nd, Sm and Er) favour polar over monoclinic HfO2, at 6.25%, more than those with a low one (Al, Ga, In, Mg, Co and Ni): 42 of 42 pairs go the right way. This met our marks. The order within either group wasn't tested.", "Which way HfO2's phases move with more Y, Sr, Ba, Mg or Ce, against experiment: 5 of 6 go the right way. This met our marks. The wrong one is Mg's.", "Other dopants weren't checked, nor the effects of vacancies or strain.", "VASP's r²SCAN+rVV10 differs by 6% on 23 energies (of 36 meV per formula unit on average).", "In undoped crystals, on 33 energies (of 47 meV per formula unit on average), the differences from the RPA are 6% for r²SCAN+rVV10, 33% for r²SCAN, 13% for PBEsol, 35% for LDA and 50% for HSE06.", "A doped cell's stress-free phases are searched twice, the second time harder. So a lower form may remain.", "Another quasi-random arrangement of the dopants changed 84 energies between phases by 24% on average, and 28 meV per formula unit at most."], "energy_over_the_polar_phase_meV_per_formula_unit": {"monoclinic (P2₁/c)": {"r²SCAN+rVV10": 76.6, "r²SCAN": 74.4, "PBEsol": 67.2, "LDA": 75.4, "HSE06": 77.1, "methods_agree_on_the_sign": "yes"}, "antipolar orthorhombic (Pbca)": {"r²SCAN+rVV10": -9.9, "r²SCAN": -5.4, "PBEsol": -7.6, "LDA": -9.9, "HSE06": -2.8, "methods_agree_on_the_sign": "yes"}, "tetragonal (P4₂/nmc)": {"r²SCAN+rVV10": 24.3, "r²SCAN": 27.1, "PBEsol": 24.0, "LDA": 11.1, "HSE06": 28.8, "methods_agree_on_the_sign": "yes"}, "best-oriented polar": {"r²SCAN+rVV10": -0.4, "r²SCAN": -0.4, "PBEsol": -0.2, "LDA": 0.0, "HSE06": -0.6, "methods_agree_on_the_sign": "too close to tell"}}, "lowest_of_these": {"r²SCAN+rVV10": "antipolar", "r²SCAN": "antipolar", "PBEsol": "antipolar", "LDA": "antipolar", "HSE06": "antipolar"}, "changes": {"from": "ZrO2, as a (101) film at 0% biaxial strain", "the monoclinic (P2₁/c) phase's energy over that of the polar phase in the film's named orientation, in meV per formula unit": {"r²SCAN+rVV10": -8.6, "r²SCAN": -11.9, "PBEsol": -10.5, "LDA": -7.7, "HSE06": -15.4, "methods_agree_on_the_sign": "yes"}, "the antipolar orthorhombic (Pbca) phase's energy over that of the polar phase in the film's named orientation, in meV per formula unit": {"r²SCAN+rVV10": 2.8, "r²SCAN": 3.5, "PBEsol": 2.5, "LDA": 2.2, "HSE06": 3.4, "methods_agree_on_the_sign": "yes"}, "the tetragonal (P4₂/nmc) phase's energy over that of the polar phase in the film's named orientation, in meV per formula unit": {"r²SCAN+rVV10": -3.8, "r²SCAN": -4.4, "PBEsol": -3.2, "LDA": -0.8, "HSE06": -3.6, "methods_agree_on_the_sign": "too close to tell"}, "the best-oriented polar phase's energy over that of the polar phase in the film's named orientation, in meV per formula unit": {"r²SCAN+rVV10": -0.4, "r²SCAN": -0.4, "PBEsol": -0.2, "LDA": 0.0, "HSE06": -0.6, "methods_agree_on_the_sign": "too close to tell"}, "the polar phase's gap, in eV": {"r²SCAN+rVV10": 0.0, "r²SCAN": 0.01, "PBEsol": 0.01, "LDA": 0.0, "HSE06": 0.0, "methods_agree_on_the_sign": "too close to tell"}, "the polar phase's last filled and first empty levels, in eV": {"HSE06": [0.02, 0.02]}}, "phases": {"polar orthorhombic (Pca2₁)": {"search": "PET-MAD relaxed 1 start, of which 1 kept this phase, and r²SCAN+rVV10 refined 1.", "r²SCAN+rVV10": {"a_b_c_A": [5.275, 5.111, 5.087], "angles_deg": [90.0, 91.1, 90.0], "volume_per_cation_site_A3": 34.28, "by_element": {"Zr": {"coordination": 6.7, "bond_A": 2.152, "bader_charge_e": 2.69}, "O": {"coordination": 3.4, "bond_A": 2.152, "bader_charge_e": -1.35}}, "mean_anion_shifts_from_fluorite_A": {"tetragonal_along_a": 0.359, "polar_along_c": 0.278, "antipolar_along_c": 0.269}, "mean_stress_in_the_plane_GPa": 3.5}, "r²SCAN": {"a_b_c_A": [5.291, 5.123, 5.1], "angles_deg": [90.0, 91.1, 90.0]}, "PBEsol": {"a_b_c_A": [5.259, 5.101, 5.074], "angles_deg": [90.0, 91.1, 90.0]}, "LDA": {"a_b_c_A": [5.215, 5.066, 5.035], "angles_deg": [90.0, 91.1, 90.0]}, "gap_eV": {"r²SCAN+rVV10": 4.4, "r²SCAN": 4.41, "PBEsol": 3.88, "LDA": 3.9, "HSE06": 5.52}}, "monoclinic (P2₁/c)": {"search": "PET-MAD relaxed 10 starts, of which 10 kept this phase, and r²SCAN+rVV10 refined 4.", "r²SCAN+rVV10": {"a_b_c_A": [5.048, 5.111, 5.326], "angles_deg": [93.5, 90.9, 93.7], "volume_per_cation_site_A3": 34.21, "by_element": {"Zr": {"coordination": 6.5, "bond_A": 2.141, "bader_charge_e": 2.68}, "O": {"coordination": 3.3, "bond_A": 2.138, "bader_charge_e": -1.34}}, "mean_stress_in_the_plane_GPa": 1.0}, "r²SCAN": {"a_b_c_A": [5.069, 5.123, 5.337], "angles_deg": [93.7, 90.9, 93.9]}, "PBEsol": {"a_b_c_A": [5.039, 5.101, 5.317], "angles_deg": [93.7, 90.8, 93.9]}, "LDA": {"a_b_c_A": [4.995, 5.066, 5.279], "angles_deg": [93.6, 90.8, 93.8]}, "gap_eV": {"r²SCAN+rVV10": 4.46, "r²SCAN": 4.45, "PBEsol": 3.91, "LDA": 3.92, "HSE06": 5.56}, "last_filled_and_first_empty_levels'_shifts_from_the_polar_phase_eV": {"HSE06": [-0.29, -0.26]}}, "antipolar orthorhombic (Pbca)": {"search": "PET-MAD relaxed 4 starts, of which 4 kept this phase, and r²SCAN+rVV10 refined 4.", "r²SCAN+rVV10": {"a_b_c_A": [5.282, 5.111, 5.054], "angles_deg": [90.0, 91.3, 90.0], "volume_per_cation_site_A3": 34.1, "by_element": {"Zr": {"coordination": 6.8, "bond_A": 2.158, "bader_charge_e": 2.69}, "O": {"coordination": 3.4, "bond_A": 2.156, "bader_charge_e": -1.35}}, "mean_stress_in_the_plane_GPa": 4.4}, "r²SCAN": {"a_b_c_A": [5.293, 5.123, 5.069], "angles_deg": [90.0, 91.4, 90.0]}, "PBEsol": {"a_b_c_A": [5.269, 5.101, 5.043], "angles_deg": [90.0, 91.3, 90.0]}, "LDA": {"a_b_c_A": [5.228, 5.066, 5.005], "angles_deg": [90.0, 91.3, 90.0]}, "gap_eV": {"r²SCAN+rVV10": 4.3, "r²SCAN": 4.28, "PBEsol": 3.75, "LDA": 3.79, "HSE06": 5.42}, "last_filled_and_first_empty_levels'_shifts_from_the_polar_phase_eV": {"HSE06": [-0.12, -0.22]}}, "tetragonal (P4₂/nmc)": {"search": "PET-MAD relaxed 2 starts, of which 2 kept this phase, and r²SCAN+rVV10 refined 2.", "r²SCAN+rVV10": {"a_b_c_A": [5.219, 5.111, 5.084], "angles_deg": [90.0, 91.7, 90.0], "volume_per_cation_site_A3": 33.89, "by_element": {"Zr": {"coordination": 6.5, "bond_A": 2.154, "bader_charge_e": 2.7}, "O": {"coordination": 3.3, "bond_A": 2.154, "bader_charge_e": -1.35}}, "mean_stress_in_the_plane_GPa": 2.2}, "r²SCAN": {"a_b_c_A": [5.24, 5.123, 5.093], "angles_deg": [90.0, 91.7, 90.0]}, "PBEsol": {"a_b_c_A": [5.196, 5.101, 5.072], "angles_deg": [90.0, 91.8, 90.0]}, "LDA": {"a_b_c_A": [5.133, 5.066, 5.038], "angles_deg": [90.0, 92.0, 90.0]}, "gap_eV": {"r²SCAN+rVV10": 4.56, "r²SCAN": 4.56, "PBEsol": 3.97, "LDA": 3.95, "HSE06": 5.68}, "last_filled_and_first_empty_levels'_shifts_from_the_polar_phase_eV": {"HSE06": [-0.22, -0.07]}}, "best-oriented polar": {"search": "PET-MAD relaxed 4 starts, of which 4 kept this phase, and r²SCAN+rVV10 refined 4.", "r²SCAN+rVV10": {"a_b_c_A": [5.292, 5.111, 5.073], "angles_deg": [90.0, 91.0, 90.0], "volume_per_cation_site_A3": 34.3, "by_element": {"Zr": {"coordination": 6.7, "bond_A": 2.152, "bader_charge_e": 2.69}, "O": {"coordination": 3.4, "bond_A": 2.151, "bader_charge_e": -1.35}}, "mean_stress_in_the_plane_GPa": 3.5}, "r²SCAN": {"a_b_c_A": [5.31, 5.123, 5.084], "angles_deg": [90.0, 91.0, 90.0]}, "PBEsol": {"a_b_c_A": [5.276, 5.101, 5.062], "angles_deg": [90.0, 91.0, 90.0]}, "LDA": {"a_b_c_A": [5.229, 5.066, 5.027], "angles_deg": [90.0, 91.0, 90.0]}, "gap_eV": {"r²SCAN+rVV10": 4.37, "r²SCAN": 4.39, "PBEsol": 3.84, "LDA": 3.86, "HSE06": 5.49}, "last_filled_and_first_empty_levels'_shifts_from_the_polar_phase_eV": {"HSE06": [-0.01, -0.04]}}, "non-polar orthorhombic (Pbcn)": {"not_found": "It wasn't found without stress, so it wasn't tried as a film."}}, "r²SCAN+rVV10_structure_of_the_polar_phase": {"cell_A": [[10.549, -0.001, -0.094], [0.0, 10.223, 0.0], [-0.098, -0.001, 10.173]], "fractional_positions": {"Zr": "0.0150 0.0086 0.9997; 0.0150 0.0086 0.4997; 0.9850 0.2426 0.2503; 0.9850 0.2426 0.7503; 0.0150 0.5086 0.9997; 0.0150 0.5086 0.4997; 0.9850 0.7426 0.2503; 0.9850 0.7426 0.7503; 0.2350 0.0074 0.2503; 0.2350 0.0074 0.7503; 0.2650 0.2414 0.9997; 0.2650 0.2414 0.4997; 0.2350 0.5074 0.2503; 0.2350 0.5074 0.7503; 0.2650 0.7414 0.9997; 0.2650 0.7414 0.4997; 0.5150 0.0086 0.9997; 0.5150 0.0086 0.4997; 0.4850 0.2426 0.2503; 0.4850 0.2426 0.7503; 0.5150 0.5086 0.9997; 0.5150 0.5086 0.4997; 0.4850 0.7426 0.2503; 0.4850 0.7426 0.7503; 0.7350 0.0073 0.2503; 0.7350 0.0073 0.7503; 0.7650 0.2414 0.9997; 0.7650 0.2414 0.4997; 0.7350 0.5073 0.2503; 0.7350 0.5074 0.7503; 0.7650 0.7414 0.9997; 0.7650 0.7414 0.4997", "O": "0.1359 0.1428 0.1259; 0.1152 0.1426 0.3759; 0.1359 0.1428 0.6259; 0.1151 0.1426 0.8759; 0.0666 0.4086 0.1786; 0.1822 0.4088 0.4289; 0.0666 0.4086 0.6786; 0.1822 0.4088 0.9289; 0.1359 0.6428 0.1259; 0.1152 0.6426 0.3759; 0.1358 0.6428 0.6259; 0.1151 0.6426 0.8759; 0.0666 0.9086 0.1786; 0.1822 0.9088 0.4289; 0.0666 0.9086 0.6786; 0.1822 0.9088 0.9289; 0.3858 0.1072 0.1259; 0.3651 0.1074 0.3758; 0.3858 0.1072 0.6259; 0.3651 0.1074 0.8758; 0.3167 0.3414 0.1787; 0.4323 0.3412 0.4289; 0.3167 0.3414 0.6787; 0.4323 0.3412 0.9289; 0.3858 0.6072 0.1259; 0.3651 0.6074 0.3758; 0.3858 0.6072 0.6259; 0.3651 0.6074 0.8759; 0.3167 0.8414 0.1787; 0.4323 0.8412 0.4289; 0.3167 0.8414 0.6787; 0.4323 0.8412 0.9289; 0.6359 0.1428 0.1259; 0.6152 0.1426 0.3759; 0.6359 0.1428 0.6259; 0.6152 0.1426 0.8759; 0.5666 0.4086 0.1786; 0.6822 0.4088 0.4289; 0.5666 0.4086 0.6786; 0.6822 0.4088 0.9289; 0.6359 0.6428 0.1259; 0.6152 0.6426 0.3759; 0.6359 0.6428 0.6259; 0.6152 0.6426 0.8759; 0.5666 0.9086 0.1786; 0.6822 0.9088 0.4289; 0.5666 0.9086 0.6786; 0.6822 0.9088 0.9289; 0.8858 0.1072 0.1259; 0.8651 0.1074 0.3758; 0.8858 0.1072 0.6259; 0.8651 0.1074 0.8758; 0.8167 0.3414 0.1787; 0.9323 0.3412 0.4289; 0.8167 0.3414 0.6787; 0.9323 0.3412 0.9289; 0.8858 0.6072 0.1259; 0.8651 0.6074 0.3758; 0.8858 0.6072 0.6259; 0.8651 0.6074 0.8758; 0.8167 0.8414 0.1787; 0.9323 0.8412 0.4289; 0.8167 0.8414 0.6787; 0.9323 0.8412 0.9289"}}, "run_times": ["one phase's search with PET-MAD, and its r²SCAN+rVV10 relaxations in our DFT code, 5 runs (96 atoms): 53 to 155 s each on 4 vCPUs (AMD EPYC).", "tighter r²SCAN+rVV10 relaxations of the phases in our DFT code, 6 runs (96 atoms): 43 to 52 s each on 8 vCPUs (AMD EPYC, AMD EPYC 9755).", "one phase's r²SCAN+rVV10 relaxations in our DFT code as a clamped film, with starts and steps from PET-MAD, 5 runs (96 atoms): 129 to 493 s each on 8 vCPUs (AMD EPYC, AMD EPYC 9755, Intel Xeon).", "r²SCAN+rVV10 single points in our DFT code, with a search for lower electronic states and Bader charges (96 atoms): 1,345 s on 8 vCPUs (AMD EPYC 9755).", "the phases, bands and saddle relaxed again in r²SCAN, in our DFT code, with steps from PET-MAD (96 atoms): 1,853 s on 8 vCPUs (AMD EPYC 9755).", "tighter r²SCAN relaxations of the phases in our DFT code (96 atoms): 224 s on 8 vCPUs (AMD EPYC 9755).", "r²SCAN single points in our DFT code, with a search for lower electronic states (96 atoms): 627 s on 8 vCPUs (AMD EPYC 9755).", "the phases, bands and saddle relaxed again in PBEsol, in our DFT code, with steps from PET-MAD (96 atoms): 1,063 s on 8 vCPUs (AMD EPYC 9755).", "tighter PBEsol relaxations of the phases in our DFT code (96 atoms): 125 s on 8 vCPUs (AMD EPYC 9755).", "PBEsol single points in our DFT code, with a search for lower electronic states (96 atoms): 189 s on 8 vCPUs (AMD EPYC 9755).", "the phases, bands and saddle relaxed again in LDA, in our DFT code, with steps from PET-MAD (96 atoms): 1,517 s on 8 vCPUs (AMD EPYC 9755).", "tighter LDA relaxations of the phases in our DFT code (96 atoms): 125 s on 8 vCPUs (AMD EPYC 9755).", "LDA single points in our DFT code, with a search for lower electronic states (96 atoms): 199 s on 8 vCPUs (AMD EPYC 9755).", "HSE06 single points in our DFT code, with a search for lower electronic states, 2 runs (96 atoms): 47 to 56 s each on one H100.", "r²SCAN+rVV10 single points in our DFT code, with a search for lower electronic states (96 atoms): 148 s on 8 vCPUs (AMD EPYC 9755)."]}